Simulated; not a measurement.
{"formula": "Y2Mn2Ge2C", "space_group": "C2/m", "property": "magnetocrystalline anisotropy and orbital moments", "method": {"name": "r²SCAN with spin–orbit coupling, in the projected form, by second variation, summed by tetrahedra", "program": "dft", "known_error": "On 20 ferromagnetic metals in our tests, given their measured structures and orders, it had the measured easy direction for 16 and the anisotropy constant within a factor of two for 10, but another order can reverse its sign. r²SCAN has no unique form for spins that can tilt. On 60 random magnets with small cells, in the DFT code but with smearing, older PAW data and coarser k-meshes, the spin–orbit part in its multicollinear form, which we trust less, differed from the projected form's by a median of 21%, and had the other sign for 6. In the projected form, second variation came within 10% of self-consistent runs for 56 of the 58 of those that had both."}, "notes": ["These values belong to the calculated collinear order, which may well not be the real one, and another order would have others.", "The anisotropy is for 0 K, and includes the dipolar energy. We haven't tested the orbital moments against measurements.", "The remaining notes are on the crystal's structure and ground state.", "r²SCAN can give a metal moments that are too large, or that the real one lacks, and can choose the wrong order."], "structure": {"cell": {"a": 10.975, "b": 3.895, "c": 7.062, "beta": 126.83}, "sites": [["Y", "4i", 0.4358, 0, 0.7146], ["Mn", "4i", 0.1995, 0, 0.0812], ["Ge", "4i", 0.1455, 0, 0.6744], ["C", "2a", 0, 0, 0]], "relaxed_in": "r²SCAN", "starting_structure": "a calculated one from the Open Quantum Materials Database"}, "values": {"anisotropy_constant_MJ_per_m3": 0.085, "anisotropy_energy_meV_per_magnetic_atom": 0.032, "easy_axis": "b", "hard_axis": "[1 0 0.35]", "direction_is_clear_of_the_k_point_error": true, "orbital_moments_μB": {"spins along b": {"Mn": 0.008}, "spins along [0.28 0 1]": {"Mn": 0.007}}}, "ground_state": {"method": "r²SCAN", "program": "dft", "energy_above_hull_meV_per_atom": 0, "magnetic_order": "antiferromagnetic"}, "notes_on_the_results": {"notes": ["In the calculated order, spins are opposed in all of the Mn–Mn pairs at 2.80 Å and in all at 3.80 Å. The real crystal's pattern can be another.", "Spin–orbit coupling is added to the collinear state by second variation. In r²SCAN the spin moments within atomic spheres are Mn ±2.71 μB.", "The easiest direction is b. Spins along [0.28 0 1] cost 0.0320 meV per magnetic atom more, and along [1 0 0.35], the hardest, 0.0874. The barrier between the first two is K = 0.085 MJ/m³, to within about 0.042 from the k-points and how they are summed.", "In meV per magnetic atom, the energy along [0.28 0 1] less that along b is made of +0.0269 from spin–orbit coupling in second variation with smearing, +0.0062 from removing the smearing and −0.0011 from the dipolar fields between the atoms (without a sample's shape). Half the change in each element's spin–orbit energy is Y −0.0004, Mn +0.0061, Ge +0.0189, C −0.0005. That splits what two elements cause together equally between them, and would add up to the first part if second order were exact.", "Orbital moments are means over a site's atoms, projected on orthogonalised (Löwdin) atomic orbitals, in second variation, and positive where parallel to the atom's spin.", "The dipolar part is summed over the spin density of the run without spin–orbit coupling. It leaves out each atom's field on itself, taking an atom to be all the points that lie nearest to it. With touching spheres as the atoms, it would be +0.0015 meV per magnetic atom, in place of −0.0011.", "In its projected form, r²SCAN sees the spin density only along the direction that is being tested, so a tilt of the spins away from that direction has no exchange field.", "The finest k-mesh has 2,880 points. The directions' energies are summed on it by tetrahedra, which have no smearing but converge more slowly with the k-mesh. The density, the spin and orbital moments and the elements' shares have a Gaussian smearing of 0.1 eV. The PAW data and the cutoff, of 528 eV, are the defaults of the DFT code."]}, "run_times": {"this_property": ["r²SCAN single point (7 atoms, 360 k-points, spin-polarised): 40 s on 4 vCPUs (Intel Xeon).", "NumPy and SciPy, dipolar sum over the spin density: 4 s on 4 vCPUs (Intel Xeon).", "r²SCAN single point with force-theorem magnetic anisotropy, continued from the converged state (7 atoms, 360 k-points, 2,880-point k-mesh for the non-self-consistent bands, spin-polarised): 6.2 min on 4 vCPUs (Intel Xeon).", "Together these used 28 vCPU-minutes."]}}